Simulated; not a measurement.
{"formula": "BaPbO3", "space_group": "Imma", "property": "effective masses", "method": {"name": "r²SCAN without spin–orbit coupling or phonons, as the bare bands' conductivity masses, averaged over each edge's carriers at 300 K", "program": "The DFT code and BoltzTraP2 26.3.1", "known_error": "In our tests against HSE06 with spin–orbit coupling, r²SCAN's mean masses were 8% off for the electrons of 12 semiconductors and 13% off for the holes of nine, which were mostly too light."}, "notes": ["A carrier's mass is the harmonic mean over directions.", "The distance to the next band is the least at one k-point, among the states within 0.1 eV of the edge.", "Spin–orbit coupling on its heavy atoms can change the masses markedly."], "caution": "The crystal's structure or ground state is in some doubt; see the notes after the results.", "structure": {"cell": {"a": 6.046, "b": 8.536, "c": 6.118}, "sites": [["Ba", "4e", 0, 0.25, 0.4953], ["Pb", "4a", 0, 0, 0], ["O", "4e", 0, 0.25, 0.9352], ["O", "8g", 0.25, 0.0361, 0.25]], "relaxed_in": "r²SCAN", "starting_structure": "a calculated one from the Materials Project"}, "values": {"electron_mass_mₑ": 0.52, "electron_masses_by_direction_mₑ": {"along a": 0.45, "along c": 0.5, "along b": 0.66}, "electron_density_of_states_mass_mₑ": 0.54, "effective_density_of_conduction_states_at_300_K_per_cm3": 9.9e+18, "conduction_bottom_at": "Γ", "distance_to_the_next_conduction_band_eV": 4.99, "hole_mass_mₑ": 0.88, "hole_masses_by_direction_mₑ": {"along a": 0.44, "along c": 0.99, "along b": 6.3}, "hole_density_of_states_mass_mₑ": 2.8, "effective_density_of_valence_states_at_300_K_per_cm3": 1.2e+20, "valence_top_at": "Γ", "distance_to_the_next_valence_band_eV": 0.01}, "ground_state": {"method": "r²SCAN", "program": "dft", "energy_above_hull_meV_per_atom": 0, "magnetic_order": "none"}, "notes_on_the_results": {"notes": ["The remaining notes are on the crystal's structure and ground state.", "The crystal's relaxation began in space group C2/m with 10 atoms in the primitive cell, and ended within 0.03 Å of the higher symmetry of space group Imma.", "In r²SCAN, a gap as narrow as this crystal's is often half the real one, or less."]}, "run_times": {"this_property": ["r²SCAN single point with band energies (10 atoms, 5×5×5 k-mesh, bands at 100 k-points): 16 s on 4 vCPUs (AMD EPYC).", "r²SCAN single point with band energies, 4 runs (10 atoms, 5×5×5 k-mesh): from 6 s (bands at 259 k-points) to 15 s (bands at 320 k-points) on 16 vCPUs (AMD EPYC), summing to 38 s.", "BoltzTraP2, band interpolation and Boltzmann transport (10 atoms, 5 bands, 619 irreducible k-points): 9 s on 4 vCPUs (AMD EPYC).", "Together these used 12 vCPU-minutes."]}}